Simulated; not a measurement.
{"formula": "Pd4Au5Bi", "space_group": "C2/m", "property": "optical response and colour of a metal", "method": {"name": "r²SCAN", "program": "dft", "known_error": "In our tests on 21 metals, its reflectance near 633 nm missed the measured one by 4 percentage points in the median, but by 19 to 28 in copper, TiN and AuAl₂, and in an earlier test by 38 in VN."}, "notes": ["The spectrum is that of independent particles, without local fields or spin–orbit coupling. The free electrons' damping isn't calculated, but taken as 0.1 eV. The transitions between bands are smeared by 0.1 eV, and their lifetimes, which would smooth peaks and dips, are left out.", "A reflectance is a flat surface's at normal incidence, and the colour is that of its mirror reflection in daylight. They and ε are means over polarisations. The film is free-standing and has that mean ε, and the sunlight is AM1.5G. The sphere is far smaller than the wavelength, and a value for a range is a mean over photon energy.", "r²SCAN puts the filled d bands of Au too high, so any transitions from them begin too low, in a true metal by some tenths of an eV.", "The lowest plasmon is taken as the first energy at which ε₁ rises through zero with an ε₂ under 2, or under 5 if that zero is sharp."], "structure": {"cell": {"a": 13.904, "b": 4.275, "c": 6.95, "beta": 117.8}, "sites": [["Pd", "4i", 0.1781, 0, 0.9225], ["Pd", "4i", 0.4762, 0, 0.2429], ["Au", "2a", 0, 0, 0], ["Au", "4i", 0.3086, 0, 0.3754], ["Au", "4i", 0.3381, 0, 0.7987], ["Bi", "2c", 0, 0, 0.5]], "relaxed_in": "r²SCAN", "starting_structure": "a calculated one from the Alexandria database"}, "values": {"unscreened_plasma_energy_of_free_electrons_eV": 4.33, "least_unscreened_plasma_energy_over_polarisations_eV": 4.04, "polarisation_of_plasmon_and_onset": "in the direction in which the crystal conducts best", "lowest_plasmon_eV": null, "interband_onset_eV": null, "reflectance_percent": {"450 nm": 55, "550 nm": 61, "633 nm": 65, "650 nm": 65}, "permittivity_at_633_nm": {"ε1": -9.9, "ε2": 19}, "interband_ε2": {"0.5 eV": 99, "0.75 eV": 72, "1 eV": 43, "1.25 eV": 35, "1.5 eV": 28, "2 eV": 18, "3 eV": 11, "5 eV": 5.6}, "plasmonic_quality_−ε1/ε2_at_633_nm": 0.52, "colour_CIELAB": {"L*": 82, "a*": 1, "b*": 5, "C*": 5}, "sunlight_absorbed_by_an_opaque_piece_percent": 34, "daylight_through_a_10_nm_film_percent": 26, "width_of_hyperbolic_range_eV": 0.0, "absorption_of_a_small_sphere_in_water_um2_per_um3": {"400 to 700 nm": 19, "700 to 1350 nm": 4.2}, "mean_interband_ε2_from_800_to_2500_nm": 53}, "ground_state": {"method": "r²SCAN", "program": "dft", "energy_above_hull_meV_per_atom": 95, "magnetic_order": "none"}, "notes_on_the_results": {"notes": ["The free electrons' plasma energy is 4.33 eV (4.8 at 8° from c, 4.1 along b and 4.0 nearly perpendicular to the bc plane). The plasmon is given for light polarised in the direction in which the crystal conducts best. That polarisation's ε₁ first rises through zero at 8.25 eV, but with an ε₂ of 2.6 that is too damped to count as a plasmon. With such a loss a zero counts only if its width is under a fifth of its energy, and this one's width is 4.93 eV. That polarisation has no plasmon up to 24 eV.", "For light polarised in the direction in which the crystal conducts best, the ε₂ of the transitions between bands is already over 1 at 0.3 eV, the lowest energy that is looked at, so no onset is given.", "At 633 nm, depending on the polarisation, the reflectance runs from 64 to 67%, a contrast of 3 points.", "The absorption of a small sphere of it in water has no strong, clear peak between 0.5 and 5 eV, but rises to 82 μm² per μm³ by 5 eV. The sphere's plasmon needs ε₁ near −3.5 and a small ε₂.", "From 7.14 eV to 8 eV, the highest that is looked at, ε₁ is negative for one polarisation and positive for another. But to count as hyperbolic it has to be larger in size than ε₂ in both, and no such range is 0.05 eV wide. Within that stretch it comes nearest at 7.99 eV, where ε is −0.24 + 2.8i perpendicular to the ab plane and 0.24 + 2.9i along a."]}, "run_times": {"this_property": ["r²SCAN single point with independent-particle optics (10 atoms, 320 k-points, 80-point k-mesh for the optics, 166 bands, k·p interpolation between the k-points): 3.7 min on 4 vCPUs (Intel Xeon)."]}}